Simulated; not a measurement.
{"formula": "Co4Ir", "space_group": "Imma", "property": "relaxed structure and formation energy", "method": {"name": "r²SCAN", "program": "dft", "known_error": "On magnetic metals in our tests, it missed measured formation enthalpies by 0.08 eV per atom and volumes by 2% on average. Its competing phases and elements may have used any of our builds. Put on one zero, their energies agreed within 0.13 meV per atom in nine of ten, but about one magnetic run in fifty ended in another state."}, "notes": ["A learned potential took the relaxation's first steps, and DFT finished it. No distortion of lower symmetry was looked for, except any that an order of spins or orbitals brings, so the crystal may be unstable against one.", "The values with spin–orbit coupling rest on a further run, with no atom moved and the spins started along c. All the others leave it out.", "The hull is built from a list of measured and predicted phases of these elements, in the same method. Most of those were relaxed by a learned potential and then loosely by DFT, which in a few left the potential's cell as it was.", "In our tests the cohesive energies of 22 transition metals missed by 0.4 eV per atom on average, and a compound carries its elements' errors in proportion.", "The states at the Fermi level are averaged over about 0.1 eV.", "A label such as Co1 counts that element's sites, in the structure's order.", "The formation energy is relative to ferromagnetic fcc Co (lower in r²SCAN than its usual form) and fcc Ir.", "r²SCAN puts the magnetic metals Cr, Fe and Co too low in energy beside many of their compounds, so one that has been made can seem unstable, most of all where that element is among its competing phases. In our tests, the formation energies of CoSb, Co₂P, Zr₂Co, HfCo₂, FeGe, FeSi and Cr₃Si lay about 0.1 to 0.2 eV per atom above measured ones, but those of Pt's alloys with Cr or Fe (CrPt₃, FePt, FePt₃ and Fe₃Pt) lay about as far below.", "The magnetic orders were compared without spin–orbit coupling, which is strong on Ir, and can change which is lowest.", "r²SCAN can give a metal moments that are too large, or that the real one lacks, and can choose the wrong order."], "structure": {"cell": {"a": 3.903, "b": 5.026, "c": 11.896}, "sites": [["Co", "4a", 0, 0, 0], ["Co", "4e", 0, 0.25, 0.3885], ["Co", "8h", 0, 0.0083, 0.2006], ["Ir", "4e", 0, 0.25, 0.6032]], "relaxed_in": "r²SCAN", "before_relaxation": {"source": "a calculated one from the Alexandria database", "space_group": "Imma", "cell": {"a": 3.935, "b": 5.056, "c": 11.92}, "sites": [["Co", "4a", 0, 0, 0], ["Co", "4e", 0, 0.25, 0.3899], ["Co", "8h", 0, 0.0073, 0.2008], ["Ir", "4e", 0, 0.25, 0.6051]]}}, "values": {"formation_energy_eV_per_atom": 0.043, "energy_above_hull_meV_per_atom": 43, "cohesive_energy_eV_per_atom": 5.16, "band_gap_eV": 0.0, "states_at_fermi_level_per_eV_per_atom": 0.67, "unenhanced_sommerfeld_coefficient_mJ_per_K2_per_mol_of_atoms": 1.58, "density_g_per_cm3": 12.18, "volume_Å3_per_atom": 11.67, "magnetic_order": "ferromagnetic", "kind_of_order_is_decided_in_this_method": true, "net_moment_μB_per_formula_unit": 8.38, "formation_energy_with_spin_orbit_eV_per_atom": 0.043, "band_gap_with_spin_orbit_eV": 0.0, "states_at_fermi_level_with_spin_orbit_per_eV_per_atom": 0.68, "dimensions_of_bonding": 3, "is_polar": false, "nearest_neighbours_Å": {"Co–Co": 2.28, "Co–Ir": 2.51}, "neighbours": {"Co1": "8 Co (2 at 2.39, 2 at 2.51 and 4 at 2.67 Å) and 4 Ir at 2.63 Å [cuboctahedron]", "Co2": "3 Ir (2 at 2.51 and 1 at 2.55 Å) and 10 Co (4 at 2.53, 2 at 2.54 and 4 at 2.67 Å)", "Co3": "8 Co at 2.28 to 2.60 Å and 3 Ir (2 at 2.61 and 1 at 2.67 Å)", "Ir": "13 Co at 2.51 to 2.67 Å"}, "shortest_distances_of_other_pairs_Å": {"Ir–Ir": 3.51}, "lowest_mixture_of_other_formulas": [{"formula": "Co", "share_of_atoms": 0.8}, {"formula": "Ir", "share_of_atoms": 0.2}], "energy_above_that_mixture_meV_per_atom": 43}, "notes_on_the_results": {"notes": ["Another structure of this formula, one from Alexandria in space group I4/m, lies 20 meV per atom below the crystal. That structure has a formation energy of 0.023 eV per atom and 11.8 Å³ per atom, and is listed with 5 atoms in its primitive cell. On its own mesh of k-points, that structure's gap is zero in r²SCAN."]}, "run_times": {"relaxation_and_ground_state": ["The learned potential PET-OMat, first guess at the structure, which DFT may not use (10 atoms): 12 s on 4 vCPUs (AMD EPYC).", "r²SCAN single point, 10 runs (10 atoms): from 13 s (72 k-points, spin-polarised) to 46 s (432 k-points, spin-polarised, light settings) on 4 vCPUs (AMD EPYC), summing to 4.7 min.", "r²SCAN single point, 23 runs (spin-polarised): from 9 s (20 atoms, 216 k-points, light settings) to 29 s (20 atoms, 378 k-points) on 16 vCPUs (AMD EPYC), summing to 7.4 min.", "r²SCAN relaxation, 4 runs (spin-polarised): from 11 s (10 atoms, 320 k-points, 5 steps) to 55 s (20 atoms, 200 k-points, 9 steps) on 16 vCPUs (AMD EPYC), summing to 1.9 min.", "r²SCAN single point with band energies (10 atoms, 960 k-points, bands at 306 k-points, spin-polarised): 32 s on 16 vCPUs (AMD EPYC).", "r²SCAN single point with density of states (10 atoms, 243 k-points, 1,944-point k-mesh for the density of states, spin-polarised): 27 s on 16 vCPUs (AMD EPYC).", "r²SCAN+SOC single point with density of states (10 atoms, 243 k-points, 1,944-point k-mesh for the density of states): 72 s on 16 vCPUs (AMD EPYC).", "Together these used 3.4 vCPU-hours."]}}